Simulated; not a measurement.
{"formula": "TiSn3O8", "space_group": "Immm", "property": "core-level binding energy in X-ray photoemission", "of": {"line": "Sn 3d5/2"}, "method": {"name": "HSE06 without the valence electrons' spin–orbit coupling, with a core electron taken out of one atom in a supercell of 48 atoms, and the valence electrons relaxed (ΔSCF)", "program": "dft", "known_error": "In our tests without moments, this calculation in HSE06 put 15 measured lines of elements past Ti too low by 0.4 to 2.8 eV, so only differences between one element's crystals should be set against measurements."}, "notes": ["The hole leaves the supercell charged. The DFT code adds 0.54 eV for its periodic images, with the electrons' permittivity of 4.3 to 5.1 that it gives in r²SCAN.", "Counted from the valence band's top, an energy tells as much of that top as of the atom's charge, and a spectrum that is counted from the Fermi level would lie higher.", "The sites of Sn are numbered as the structure lists them, and a value without a site is the mean over its atoms.", "The energies are the calculation's own, with no measured line to set their scale. In the supercell, the DFT code's search for a lower state of the electrons was off. Satellites, vibrations and surfaces are left out.", "The remaining notes are on the crystal's structure and ground state.", "The gap in r²SCAN is typically 20 to 30% too narrow, by our tests."], "values": {"binding_energy_from_the_valence_band_top_eV": 481.09, "binding_energy_from_the_valence_band_top_by_site_eV": {"Sn1": 481.1, "Sn2": 481.09}, "counted_from": "the valence band's top"}, "structure": {"cell": {"a": 6.291, "b": 6.669, "c": 6.681}, "sites": [["Ti", "2a", 0, 0, 0], ["Sn", "2b", 0, 0.5, 0.5], ["Sn", "4f", 0.2492, 0.5, 0], ["O", "4g", 0, 0.2997, 0], ["O", "4h", 0, 0.1964, 0.5], ["O", "8m", 0.2392, 0, 0.1906]], "relaxed_in": "r²SCAN", "starting_structure": "an ordered model of a disordered alloy, made by putting other elements into a structure from the Materials Project or the Crystallography Open Database and relaxing it with the learned potential PET-OMat"}, "ground_state": {"method": "r²SCAN", "program": "dft", "energy_above_hull_meV_per_atom": 28, "magnetic_order": "none"}, "notes_on_the_results": {"notes": ["The same calculation in plain r²SCAN gives a mean of 484.35 eV. Part of that difference is the core's own, and alike in all of the element's crystals."]}, "run_times": {"this_property": ["HSE06 single point (12 atoms, 32 k-points): 11 s on 16 vCPUs (AMD EPYC).", "r²SCAN DFPT permittivity and Born charges with their ground state (12 atoms, 5×5×5 k-mesh, further k-points of its own for the field's response): 16 s on 16 vCPUs (AMD EPYC).", "pydefect, image-charge correction: 2 s on 4 vCPUs (AMD EPYC).", "HSE06 ΔSCF core-level binding energy from a ground state and a spin-polarised core-hole run, 2 runs (48 atoms, 2×2×2 k-mesh): 6.6 to 8.5 min each on 16 vCPUs (AMD EPYC).", "r²SCAN single point (12 atoms, 32 k-points): 6 s on 4 vCPUs (AMD EPYC).", "r²SCAN ΔSCF core-level binding energy from a ground state and a spin-polarised core-hole run, 2 runs (48 atoms, 2×2×2 k-mesh): 25 to 31 s each on 16 vCPUs (AMD EPYC).", "Together these used 4.4 vCPU-hours."]}}